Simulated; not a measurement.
{"material": "amorphous SiO₂/largely crystalline HfO₂ with an oxide layer of 50% Ag and 50% Sr, at 10.9×10¹⁴ cations/cm²", "family": "thinner and thicker dipole layers between amorphous silica and largely crystalline hafnia", "design": {"dopant": "Ag", "codopant": "Sr", "share": 50, "cations": 12}, "added_cations_1e14_per_cm2": {"Ag": 5.44, "Sr": 5.44}, "method": "Learned potentials made this structure. NEP89 quenched the two films, and PET-MAD relaxed them, and then, with every mass set to 25 u, melted the middle of the stack at 5000 K, held it at 3200 K for 4.5 ps, cooled it to 1400 K in 9 ps and then to 100 K, and relaxed it. r²SCAN at 500 eV (PAW, Γ point, dipole correction) then relaxed it for up to 12 steps, towards 0.12 eV/Å. Atoms tagged 0 stayed where the potentials put them, and those tagged 2 moved as one body. The undoped stacks' and crystalline oxides' values were calculated beforehand in the DFT code, with the same PAW files. A threshold shift is the vacuum step of a blank, which is the same stack with a layer of HfO₂, less this stack's. The blank's layer has as many cations as this one. What HSE06 adds to the blank is taken from a blank with eight. No cell was tested for whether bonds still join the silica to the hafnia.", "check_against_measurements": "At this dose the method failed its check. With La, Al and Y, mean shifts from the blank were 0.37 V off, where predicting no shift gives 0.29, though the three came out in the measured order. From the stack with no layer, which wasn't the check's zero, they were 0.20 V off. The measured values were interpolated or scaled from other doses, and the other elements and quantities are unchecked at this one. No measured shift was compared for Ag. Measured with Sr alone, in other stacks: the most negative of five caps of unknown dose (Kirsch et al., Applied Physics Letters, 2008), whose shifts were 0.25 to 0.6 V in size (Sivasubramani et al., VLSI Symposium 2007).", "limits": "There is no silicon channel, gate metal or fixed charge, and the layer was put at the interface by hand. The potentials have no explicit long-range electrostatics. PET-MAD's energies favour large dipoles more than r²SCAN's do, so it probably exaggerates differences between layers. The slab's free faces can set its gap. The melt's height is fixed by an assumed volume for each oxide, which the added thickness mostly repeats.", "note": "This is one small glass. Its step scatters from glass to glass by 0.6 to 1.2 V, depending on the layer, so only the mean of many is a prediction. A state's shares are as the DFT code divides it among the atoms, and another division would give other shares.", "zero_of_the_shifts": "The blank only adds HfO₂ to HfO₂, which should shift nothing, yet its vacuum step lies 0.41 ± 0.05 V from that of the stack with no layer, for an unknown cause. So the zero of these shifts is unsure by about that much, and those from the blank were mostly more negative than the measured ones.", "threshold_shift_of_all_cells_V": {"mean": -1.502, "standard_error": 0.084, "cells": 121, "mean_from_the_stack_with_no_layer": -1.075}, "r2SCAN": {"vacuum_step_hafnia_less_silica_eV": 1.266, "slab_gap_eV": 1.529, "highest_filled_state_shares": {"O": 0.69, "Si": 0.0, "Hf": 0.02, "Ag": 0.27, "Sr": 0.01}, "lowest_empty_state_shares": {"O": 0.5, "Si": 0.13, "Hf": 0.0, "Ag": 0.35, "Sr": 0.02}, "threshold_shift_V": -2.518, "largest_force_left_eV_per_angstrom": 0.097, "dopants": {"Ag": {"effective_coordination_number": 3.21, "oxygen_bond_angstrom": 2.303, "share_of_its_oxygens_on_Si": 0.85, "share_of_its_oxygens_on_Hf": 0.2}, "Sr": {"effective_coordination_number": 5.65, "oxygen_bond_angstrom": 2.576, "share_of_its_oxygens_on_Si": 0.52, "share_of_its_oxygens_on_Hf": 0.58}}, "Si_O_Si_bridges": 39, "oxygens_on_one_Si": 18, "O_O_bonds": 0}, "structure_from_the_learned_potentials": {"cell_angstrom": [10.5, 10.5, 30.0], "elements": "O O O O Si O O Si Si Si O O Si O O O O Si Si O O O O O Si Si O Si O O O O O Si Si Si O Si Si Si Si O O O O O O Si O O O O O O O O O O Si Si Si O O Si O O Si O O O Si O O O Hf O O Hf O O O Hf O O Hf O Hf Hf O O O O Hf Hf Hf O O O Hf Hf O O O O O O O Hf Hf Hf Hf O O Hf Hf O O O O Hf O O Hf Hf O Hf O Hf O O O Hf O O O O O O Hf O O O O O Ag O Ag Sr Sr Ag O Ag O Sr O O Ag O O Sr O Ag Sr Sr O", "tags": "010010111110011101101110100110101000000001110010011010100001000001101110212112121222212221121112211222222211111112221111121121121212121222221211111111111111111111111", "positions_angstrom": [[6.782, 2.084, 7.522], [9.583, 4.188, 16.928], [2.41, 1.189, 8.32], [6.141, 0.869, 5.283], [0.214, 3.479, 16.05], [6.708, 7.78, 6.551], [8.733, 8.632, 18.856], [3.356, 0.332, 14.179], [0.078, 4.075, 12.952], [6.563, 0.325, 13.801], [7.686, 3.086, 11.009], [4.824, 8.987, 5.404], [7.979, 6.825, 6.969], [9.081, 4.667, 12.545], [4.889, 6.145, 9.83], [1.212, 4.96, 12.266], [10.348, 5.186, 8.205], [2.516, 0.428, 9.782], [9.506, 6.4, 9.27], [9.706, 1.882, 7.925], [1.305, 1.083, 10.686], [6.789, 9.246, 13.73], [8.465, 5.366, 9.998], [5.014, 4.557, 7.72], [7.619, 1.508, 10.935], [10.426, 5.354, 6.589], [1.465, 5.712, 6.137], [0.943, 1.1, 12.295], [2.152, 9.364, 9.352], [2.702, 5.34, 8.415], [0.121, 2.493, 12.526], [10.083, 3.88, 6.033], [0.082, 10.286, 12.665], [9.359, 0.531, 8.759], [7.016, 2.098, 5.91], [4.957, 0.007, 6.011], [5.346, 5.989, 5.461], [6.513, 0.741, 8.38], [1.21, 9.049, 8.043], [5.143, 7.518, 6.071], [9.977, 2.309, 6.379], [10.222, 7.291, 10.365], [4.932, 0.768, 13.698], [1.798, 3.649, 16.631], [9.336, 6.486, 6.094], [7.905, 10.429, 8.398], [3.853, 0.532, 10.604], [2.366, 6.455, 7.288], [0.948, 1.643, 6.044], [7.263, 0.835, 12.341], [6.363, 1.155, 9.934], [7.331, 5.355, 7.158], [0.519, 8.203, 16.156], [8.602, 1.874, 5.57], [3.802, 3.731, 10.036], [1.222, 7.476, 7.833], [6.362, 3.542, 5.51], [3.753, 7.246, 6.934], [2.174, 0.802, 6.724], [5.609, 6.515, 11.301], [5.979, 4.816, 6.439], [10.334, 9.829, 8.318], [5.356, 10.391, 7.609], [4.13, 4.898, 9.036], [1.809, 9.721, 6.696], [6.618, 7.761, 10.992], [7.986, 4.638, 11.353], [3.577, 0.885, 5.903], [9.027, 0.846, 10.354], [6.539, 5.238, 11.807], [1.895, 7.406, 16.408], [8.545, 7.534, 8.289], [7.618, 5.491, 22.891], [6.803, 7.594, 16.842], [2.367, 6.61, 23.187], [3.287, 9.265, 19.987], [2.288, 6.568, 15.001], [9.369, 1.358, 23.188], [0.665, 1.946, 18.82], [7.616, 8.017, 22.698], [3.683, 1.515, 18.483], [4.117, 4.026, 24.287], [4.108, 2.77, 22.704], [5.867, 7.982, 24.65], [2.366, 1.361, 23.189], [3.798, 3.83, 14.097], [5.869, 6.608, 23.182], [4.116, 9.275, 24.285], [2.37, 5.176, 24.717], [5.322, 8.184, 18.829], [2.332, 6.75, 20.936], [0.614, 8.016, 22.701], [0.26, 2.798, 20.463], [1.836, 1.451, 17.302], [2.003, 5.502, 19.427], [5.87, 5.174, 24.711], [0.615, 2.767, 22.706], [4.718, 5.558, 16.329], [3.108, 4.8, 15.51], [5.868, 1.359, 23.187], [9.368, 2.731, 24.659], [2.364, 7.983, 24.657], [5.867, 10.423, 24.714], [2.368, 10.425, 24.715], [4.116, 0.244, 22.895], [7.616, 2.766, 22.703], [5.978, 6.9, 21.126], [5.813, 6.106, 17.953], [7.84, 7.717, 20.532], [8.589, 4.54, 18.634], [3.765, 2.182, 20.412], [7.005, 9.725, 20.271], [1.757, 10.123, 17.918], [0.617, 9.272, 24.286], [7.618, 9.271, 24.284], [9.368, 10.421, 24.715], [0.115, 4.692, 19.622], [3.264, 8.231, 16.726], [6.718, 4.24, 17.853], [7.618, 1.194, 20.292], [9.542, 1.088, 21.064], [7.618, 0.242, 22.897], [4.204, 7.575, 20.526], [6.952, 9.365, 18.182], [9.366, 7.98, 24.653], [3.729, 9.654, 18.063], [3.204, 9.268, 13.884], [7.619, 4.025, 24.284], [5.405, 10.195, 17.106], [9.366, 5.174, 24.713], [7.521, 0.9, 18.316], [0.618, 4.023, 24.29], [1.696, 6.331, 17.616], [5.866, 2.734, 24.655], [2.189, 1.283, 21.084], [0.618, 0.24, 22.896], [0.619, 5.489, 22.897], [2.366, 2.734, 24.66], [9.369, 6.608, 23.184], [4.109, 8.019, 22.701], [4.097, 5.945, 19.162], [4.116, 5.493, 22.896], [9.449, 6.937, 21.142], [3.114, 0.884, 15.688], [8.893, 0.53, 16.29], [5.739, 1.702, 20.892], [4.826, 9.328, 11.52], [2.137, 7.214, 12.533], [4.287, 2.682, 12.05], [8.958, 7.806, 16.569], [8.641, 3.05, 19.891], [0.308, 9.461, 14.554], [2.369, 1.202, 13.135], [5.095, 7.878, 14.923], [2.543, 3.729, 20.153], [0.246, 4.158, 14.574], [5.949, 8.374, 8.962], [7.173, 1.155, 15.012], [0.196, 1.848, 16.035], [5.817, 2.072, 16.799], [7.594, 6.198, 19.148], [1.369, 4.213, 10.144], [8.632, 8.864, 11.83], [0.789, 9.531, 20.474], [4.513, 6.894, 12.407]]}, "structure_after_r2SCAN": {"cell_angstrom": [10.5, 10.5, 30.0], "elements": "O O O O Si O O Si Si Si O O Si O O O O Si Si O O O O O Si Si O Si O O O O O Si Si Si O Si Si Si Si O O O O O O Si O O O O O O O O O O Si Si Si O O Si O O Si O O O Si O O O Hf O O Hf O O O Hf O O Hf O Hf Hf O O O O Hf Hf Hf O O O Hf Hf O O O O O O O Hf Hf Hf Hf O O Hf Hf O O O O Hf O O Hf Hf O Hf O Hf O O O Hf O O O O O O Hf O O O O O Ag O Ag Sr Sr Ag O Ag O Sr O O Ag O O Sr O Ag Sr Sr O", "tags": "010010111110011101101110100110101000000001110010011010100001000001101110212112121222212221121112211222222211111112221111121121121212121222221211111111111111111111111", "positions_angstrom": [[6.782, 2.084, 7.522], [9.386, 3.698, 16.525], [2.41, 1.189, 8.32], [6.141, 0.869, 5.283], [0.166, 3.102, 15.796], [6.708, 7.78, 6.551], [8.543, 8.114, 18.494], [3.273, 0.126, 13.934], [0.092, 3.964, 12.813], [6.494, 0.089, 13.675], [7.624, 3.042, 11.091], [4.824, 8.987, 5.404], [7.979, 6.825, 6.969], [9.081, 4.608, 12.569], [4.922, 6.13, 9.758], [1.15, 4.791, 11.968], [10.348, 5.186, 8.205], [2.521, 0.394, 9.752], [9.512, 6.364, 9.268], [9.706, 1.882, 7.925], [1.27, 1.055, 10.573], [6.684, 9.015, 13.527], [8.501, 5.301, 10.008], [5.014, 4.557, 7.72], [7.619, 1.462, 10.937], [10.426, 5.354, 6.589], [1.465, 5.712, 6.137], [0.876, 1.014, 12.184], [2.17, 9.334, 9.334], [2.702, 5.34, 8.415], [0.021, 2.381, 12.405], [10.083, 3.88, 6.033], [0.02, 10.195, 12.496], [9.359, 0.531, 8.759], [7.016, 2.098, 5.91], [4.957, 0.007, 6.011], [5.346, 5.989, 5.461], [6.513, 0.741, 8.38], [1.21, 9.049, 8.043], [5.143, 7.518, 6.071], [9.977, 2.309, 6.379], [10.26, 7.243, 10.352], [4.872, 0.554, 13.534], [1.683, 3.248, 16.537], [9.336, 6.486, 6.094], [7.905, 10.429, 8.398], [3.885, 0.474, 10.52], [2.366, 6.455, 7.288], [0.948, 1.643, 6.044], [7.247, 0.668, 12.262], [6.355, 1.176, 9.918], [7.331, 5.355, 7.158], [0.29, 7.764, 15.716], [8.602, 1.874, 5.57], [3.838, 3.697, 10.004], [1.222, 7.476, 7.833], [6.362, 3.542, 5.51], [3.753, 7.246, 6.934], [2.174, 0.802, 6.724], [5.654, 6.499, 11.208], [5.979, 4.816, 6.439], [10.334, 9.829, 8.318], [5.356, 10.391, 7.609], [4.13, 4.898, 9.036], [1.809, 9.721, 6.696], [6.678, 7.693, 10.832], [7.993, 4.597, 11.371], [3.577, 0.885, 5.903], [9.033, 0.88, 10.329], [6.56, 5.244, 11.793], [1.682, 7.013, 15.971], [8.545, 7.534, 8.289], [7.339, 4.818, 22.444], [6.649, 7.099, 16.464], [2.087, 5.937, 22.741], [2.989, 8.607, 19.588], [2.155, 6.269, 14.547], [9.089, 0.685, 22.742], [0.284, 1.379, 18.371], [7.337, 7.344, 22.252], [3.479, 0.91, 18.164], [3.837, 3.353, 23.841], [3.829, 2.096, 22.258], [5.587, 7.309, 24.204], [2.087, 0.688, 22.742], [3.579, 3.485, 13.842], [5.589, 5.935, 22.736], [3.836, 8.602, 23.839], [2.09, 4.503, 24.27], [5.1, 7.609, 18.428], [2.066, 6.049, 20.454], [0.334, 7.343, 22.254], [-0.019, 2.214, 20.052], [1.661, 0.987, 17.016], [1.766, 4.873, 18.893], [5.59, 4.501, 24.264], [0.335, 2.094, 22.26], [4.504, 5.226, 15.905], [2.833, 4.475, 15.208], [5.588, 0.686, 22.74], [9.088, 2.058, 24.212], [2.085, 7.31, 24.21], [5.587, 9.75, 24.267], [2.088, 9.752, 24.268], [3.837, -0.429, 22.448], [7.337, 2.094, 22.256], [5.709, 6.238, 20.665], [5.608, 5.579, 17.543], [7.575, 7.118, 20.116], [8.362, 3.982, 18.243], [3.506, 1.625, 20.101], [6.736, 9.156, 19.868], [1.539, 9.639, 17.504], [0.337, 8.599, 23.839], [7.338, 8.598, 23.837], [9.088, 9.748, 24.269], [-0.126, 4.105, 19.153], [3.018, 7.842, 16.343], [6.485, 3.699, 17.425], [7.36, 0.628, 19.932], [9.291, 0.479, 20.624], [7.338, -0.431, 22.45], [3.928, 6.918, 20.086], [6.742, 8.827, 17.806], [9.087, 7.307, 24.207], [3.512, 9.168, 17.751], [3.072, 9.087, 13.546], [7.339, 3.352, 23.837], [5.194, 9.615, 16.69], [9.086, 4.501, 24.266], [7.272, 0.366, 17.955], [0.338, 3.35, 23.843], [1.494, 5.845, 17.085], [5.586, 2.061, 24.208], [1.908, 0.682, 20.633], [0.338, -0.433, 22.449], [0.34, 4.816, 22.45], [2.086, 2.06, 24.214], [9.089, 5.935, 22.737], [3.829, 7.346, 22.254], [3.85, 5.34, 18.667], [3.836, 4.82, 22.449], [9.161, 6.286, 20.696], [3.033, 0.596, 15.451], [8.856, 0.225, 16.236], [5.468, 1.083, 20.49], [4.6, 9.173, 11.524], [1.998, 7.071, 12.207], [4.44, 2.526, 11.929], [8.758, 7.348, 16.143], [8.373, 2.508, 19.528], [0.207, 9.307, 14.376], [2.32, 1.065, 12.945], [4.922, 7.601, 14.72], [2.285, 3.127, 19.693], [0.459, 3.976, 14.417], [5.782, 8.488, 9.014], [7.109, 0.882, 14.891], [0.164, 1.492, 15.57], [5.493, 1.569, 16.525], [7.396, 5.653, 18.69], [1.439, 3.681, 10.009], [8.596, 8.746, 11.846], [0.444, 8.878, 20.019], [4.494, 6.889, 12.238]]}, "run_times": ["melt and quench of 2 cells with the learned potential PET-MAD, 64 runs (165 atoms): 2,866 to 7,043 s each on 4 vCPUs (AMD EPYC, Intel Xeon).", "r²SCAN relaxation, 124 runs (165 atoms): 115 to 1,288 s each on 16 vCPUs (AMD EPYC, Intel Xeon).", "HSE06 single point, 4 runs (165 atoms): 513 to 999 s each on 16 vCPUs (AMD EPYC, Intel Xeon)."]}